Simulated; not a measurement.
{"formula": "MnCl3", "space_group": "P-1", "property": "effective masses", "method": {"name": "r²SCAN+U+rVV10 without spin–orbit coupling or phonons, as the bare bands' conductivity masses, averaged over each edge's carriers at 300 K", "program": "The DFT code and BoltzTraP2 26.3.1"}, "notes": ["A carrier's mass is the harmonic mean over directions.", "The distance to the next band is the least at one k-point, among the states within 0.1 eV of the edge.", "The moments are held in their order, which a real crystal may have lost at 300 K. Another order, even of nearly the same energy, can halve or double a heavy mass.", "Values are capped at 50 mₑ. A heavier mass is only rough, and the interpolation's noise can make it far too light.", "These masses can depend strongly on the U, and with the same U two codes differed by a quarter in one of our tests. Real carriers in such a crystal may hop as small polarons, which are left out.", "Coordinates of k are in the reciprocal axes of the conventional cell.", "The remaining notes are on the crystal's structure and ground state.", "In our tests on five chlorides and bromides, the gap in r²SCAN with a U was up to 1.5 eV too narrow.", "r²SCAN+U+rVV10 can choose the wrong magnetic order, or give one to a crystal that really has none."], "caution": "Some of these results are doubtful; see the notes after them.", "structure": {"cell": {"a": 5.972, "b": 5.977, "c": 6.622, "alpha": 63.67, "beta": 90.56, "gamma": 64.46}, "sites": [["Mn", "2i", 0.1699, 0.1713, 0.499], ["Cl", "2i", 0.0579, 0.0212, 0.2622], ["Cl", "2i", 0.2417, 0.3264, 0.7363], ["Cl", "2i", 0.4072, 0.3204, 0.2628]], "relaxed_in": "r²SCAN+U+rVV10 (U = 1.7 eV on Mn)", "starting_structure": "a calculated one from the Open Quantum Materials Database"}, "values": {"electron_mass_mₑ": 6.2, "electron_masses_by_direction_mₑ": {"at 4° from [111]": 3.4, "at 20° from [11−1]": 5.3, "at 26° from [1−10]": "over 50"}, "electron_mass_within_layers_mₑ": 6.5, "electron_density_of_states_mass_mₑ": 11, "effective_density_of_conduction_states_at_300_K_per_cm3": 8.6e+20, "conduction_bottom_at": "zone-boundary point k = (0.5, 0, −0.5)", "distance_to_the_next_conduction_band_of_its_spin_eV": 2.38, "hole_mass_mₑ": 11, "hole_masses_by_direction_mₑ": {"at 21° from [1−11]": 6.2, "at 16° from c": 16, "at 10° from [110]": 20}, "hole_mass_within_layers_mₑ": 11, "hole_density_of_states_mass_mₑ": 18, "effective_density_of_valence_states_at_300_K_per_cm3": 2e+21, "valence_top_at": "near k = (0.13, 0.39, 0.28)", "distance_to_the_next_valence_band_of_its_spin_eV": 0.23}, "ground_state": {"method": "r²SCAN+U+rVV10", "program": "dft", "energy_above_hull_meV_per_atom": 0, "magnetic_order": "antiferromagnetic"}, "notes_on_the_results": {"notes": ["Electrons, whose edge lies at the zone-boundary point k = (0.5, 0, −0.5): 3.39 mₑ at 4° from [111], 5.35 at 20° from [11−1] and 190 at 26° from [1−10], with a harmonic mean of 6.16. Within the layers the mass runs from 3.77 mₑ at 5° from [110] to 22.9 at 5° from [1−10], with a harmonic mean of 6.47. Their density-of-states mass, with all bands and valleys, is 10.6 mₑ. At the edge's own wavevector, the next band of its spin lies 2.52 eV higher. Among the states within 0.1 eV of the edge, that vertical distance falls to about 2.38 eV.", "The valence band comes within 0.02 eV of its top at the zone-boundary point k = (0.5, 0, −0.5) too.", "The gap of these bands, 1.11 eV, is well under HSE06's, 2.20, but HSE06 can overstate the gaps of such compounds, so either may be the nearer."], "on_the_method": {"known_error": "We have no test on magnets or on bands as narrow as its electrons' and holes', whose masses depend strongly on the functional and the U, and whose real carriers often hop as small polarons."}}, "run_times": {"this_property": ["r²SCAN+U+rVV10 single point with band energies, 5 runs (8 atoms, 240 k-points, spin-polarised): from 17 s (bands at 1 k-point) to 48 s (bands at 320 k-points) on 16 vCPUs (Intel Xeon), summing to 2.5 min.", "BoltzTraP2, band interpolation and Boltzmann transport (8 atoms, 6 bands, 418 irreducible k-points): 5 s on 4 vCPUs (Intel Xeon).", "Together these used 41 vCPU-minutes."]}}